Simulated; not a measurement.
{"material": "amorphous Sb₄₄Se₅₆", "nominal_atomic_percent": {"Sb": 44.0, "Se": 56.0}, "how_its_cells_were_made": "A learned potential (a NEP) cooled 6 melts of about 100 atoms (starting temperature 1200 K) at 0.7 K/ps, under 0.3 GPa, and another, PET-MAD, annealed them. VASP, in r²SCAN+rVV10 without spin, then relaxed each glass's atoms and volume at 0 K. The melts were cooled under a load, which was chosen to bring six trial glasses near their measured densities. So fast a quench leaves more disorder than a real glass has, and the composition may really crystallise or unmix.", "cell": "Number 2 of 6. One cell's values scatter about the glass's.", "atoms_in_the_cell": {"Sb": 44, "Se": 56}, "structure": {"method": "A learned potential's quench, last relaxed in r²SCAN+rVV10 by our DFT code.", "cubic_cell_side_angstrom": 14.575, "positions_angstrom": {"Sb": [[10.4, 5.06, 3.14], [5.09, 6.14, 9.76], [8.48, 3.87, 8.85], [7.94, 12.3, 9.64], [2.63, 9.17, 5.83], [4.56, 3.04, 2.45], [10.18, 6.06, 13.98], [10.36, 5.46, 10.35], [14.31, 8.57, 10.66], [1.62, 14.39, 9.89], [6.6, 9.89, 6.62], [0.86, 11.18, 3.01], [11.74, 13.51, 9.03], [6.1, 9.37, 2.44], [5.41, 5.18, 6.39], [3.52, 10.81, 13.94], [14.5, 6.85, 6.3], [13.83, 3.48, 7.31], [7.3, 14.18, 13.36], [9.18, 11.2, 3.26], [0.11, 3.42, 11.12], [3.14, 6.64, 14.01], [8.66, 1.82, 11.04], [6.09, 3.95, 13.13], [9.51, 9.0, 11.02], [4.03, 14.07, 6.75], [11.0, 12.98, 13.52], [6.41, 13.22, 1.36], [2.16, 2.98, 7.47], [1.3, 11.02, 11.19], [11.87, 13.73, 3.69], [3.42, 6.58, 3.36], [10.08, 1.47, 6.13], [8.42, 2.39, 1.4], [12.35, 10.76, 6.08], [1.0, 1.68, 3.3], [6.7, 0.89, 4.81], [12.43, 9.08, 14.55], [14.35, 4.45, 1.11], [0.08, 12.26, 13.49], [3.49, 0.07, 12.4], [4.05, 8.7, 10.64], [12.0, 8.9, 3.84], [12.87, 2.09, 0.08]], "Se": [[8.47, 5.5, 1.35], [6.08, 2.57, 10.95], [13.94, 5.75, 8.61], [12.29, 6.14, 1.65], [2.52, 13.31, 14.49], [2.45, 2.82, 10.03], [5.41, 12.87, 12.15], [10.47, 3.83, 7.11], [3.21, 4.3, 4.58], [10.29, 12.36, 5.46], [12.53, 0.8, 5.87], [10.53, 7.69, 9.03], [3.35, 6.01, 7.81], [12.0, 6.99, 5.72], [8.45, 6.55, 11.84], [13.23, 2.11, 9.41], [8.77, 12.02, 12.72], [13.93, 0.32, 1.68], [0.31, 1.56, 12.9], [14.1, 3.78, 3.58], [4.44, 0.61, 3.49], [0.43, 9.21, 7.32], [5.04, 8.14, 13.07], [1.02, 9.94, 14.32], [1.91, 7.15, 10.97], [10.9, 2.59, 2.52], [0.29, 12.16, 9.14], [3.52, 4.46, 12.72], [11.81, 14.41, 11.49], [5.55, 1.63, 7.06], [5.59, 7.17, 4.71], [3.61, 9.84, 1.79], [4.19, 10.05, 7.7], [10.32, 11.27, 9.14], [6.95, 6.75, 8.06], [7.18, 9.8, 10.03], [2.2, 2.57, 1.21], [13.17, 7.31, 12.7], [7.28, 3.25, 3.89], [9.54, 0.24, 8.38], [12.26, 10.87, 12.59], [5.68, 1.87, 0.08], [4.9, 5.97, 1.3], [2.58, 11.57, 4.94], [1.57, 0.47, 6.86], [7.26, 10.84, 0.64], [11.59, 11.4, 2.0], [0.31, 8.76, 3.47], [13.95, 12.52, 4.87], [9.31, 8.88, 4.35], [6.22, 11.19, 4.29], [9.89, 8.58, 0.02], [9.39, 3.09, 13.18], [3.99, 13.62, 9.3], [8.67, 14.32, 2.17], [7.04, 12.39, 7.2]]}}, "density": {"method": "The volume that VASP's r²SCAN+rVV10 gave after the learned potential's quench.", "known_error": "It was about 4% under the measured density in 32 chalcogenide glasses and films.", "g_per_cm3": 5.24}, "thermal_conductivity": {"method": "Calculated by the harmonic theory of Allen and Feldman, in r²SCAN+rVV10 without spin, by our plane-wave PAW DFT code. That relaxed the cell's atoms again at its volume, to 0.003 eV/Å, and found its force constants by perturbation theory, at 300 eV and Γ. They were interpolated to 4×4×4 wavevectors, with the long-ranged forces of the Born charges. A mode's diffusivity sums its couplings to the others by the heat flux, and we gave that sum's delta function a Gaussian's standard deviation of 0.32 meV, which is four spacings of the lower half of the modes. The modes have Bose–Einstein statistics, and the structure is frozen at every temperature. Anharmonicity, the long free paths of sound waves, any electrons' heat and a film's interfaces are left out.", "known_error": "It usually reads low, and it failed its check on changes. For about 35 chalcogenide glasses and films at room temperature, it gave a median of about 0.75 of the measured value, and 0.6 to 1.15 for eight in ten. Most bulk selenides read about 0.7, as did Ge₂Sb₂Te₅, the best-measured film, while one laboratory's films and two Te-rich glasses mostly read high. It followed the changes among bulk Ge–Ga–Se glasses, but among like tellurides it did worse than assuming none. Other temperatures are unchecked, and many such glasses soften or crystallise below 600 K.", "at_300_k_w_per_m_k": 0.177, "along_x_y_and_z_at_300_k_w_per_m_k": [0.175, 0.167, 0.187], "by_temperature_w_per_m_k": {"100 K": 0.158, "150 K": 0.169, "200 K": 0.173, "250 K": 0.175, "300 K": 0.177, "400 K": 0.178, "500 K": 0.178, "600 K": 0.179}}, "dielectric_response": {"method": "Perturbation theory in r²SCAN+rVV10 by our DFT code, on one shifted k-point, with the ions' part from the harmonic modes at Γ. One soft mode can dominate that part in a cell.", "known_error": "These weren't checked against measurements, and defect levels in a quenched cell's gap can inflate them. In 99 chalcogenide cells the electronic constant was a median 6% above that of a method in VASP, and the static one 9%. In this cell, the program warned that the k-points may be too few for this response.", "electronic_dielectric_constant": 11.2, "static_dielectric_constant": 29.6, "mean_born_charges_e": {"Sb": 2.75, "Se": -2.16}}, "run_times": ["r²SCAN+rVV10 relaxation, perturbation theory with a field and Allen–Feldman sums in our DFT code (100 atoms): 1,207 s on 16 vCPUs (AMD EPYC)."]}